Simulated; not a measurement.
{"formula": "Na2CeCo3F12", "space_group": "R-3m", "property": "refractive index and optical absorption", "method": {"name": "r²SCAN+U by independent particles, moved to HSE06's gap, without excitons, local fields, phonons or spin–orbit coupling", "program": "dft", "known_error": "We have no test on magnets, and in our tests on 54 other crystals with direct gaps over 1.2 eV, it missed the refractive index measured below the gap by 3% on average."}, "notes": ["The onsets share the error of HSE06's gap. In our tests on 44 magnetic insulators of 3d metals, HSE06 missed the measured gap, mostly an edge of absorption, by 0.7 eV on average, and was usually too wide.", "Coordinates of k are in the reciprocal axes of the conventional cell.", "The remaining notes are on the crystal's structure and ground state.", "A non-collinear magnetic order, of which none was calculated, may be lower.", "In our tests on five chlorides and bromides, the gap in r²SCAN with a U was up to 1.5 eV too narrow. We have tested no fluoride, whose gap may be several eV too narrow.", "r²SCAN+U can choose the wrong magnetic order, or give one to a crystal that really has none."], "caution": "Some of these results are doubtful; see the notes after them.", "structure": {"cell": {"a": 6.848, "c": 21.109}, "sites": [["Na", "6c", 0, 0, 0.423], ["Ce", "3a", 0, 0, 0], ["Co", "9d", 0.5, 0, 0.5], ["F", "18h", 0.1363, 0.8637, 0.1993], ["F", "18h", 0.141, 0.859, 0.0651]], "relaxed_in": "r²SCAN+U (U = 1 eV on Ce and 2.3 eV on Co)", "starting_structure": "a calculated one from the Alexandria database"}, "values": {"refractive_index_at_long_wavelengths": 1.47, "electronic_permittivity": 2.16, "refractive_index_at_589_nm": 1.49, "refractive_index_at_589_nm_by_polarisation": {"across c": 1.48, "along c": 1.5}, "birefringence_at_long_wavelengths": 0.011, "birefringence_at_589_nm": 0.016, "abbe_number": null, "onset_of_direct_absorption_at_1_per_μm_eV": 2.92, "onset_above_band_gap_eV": 0.37, "onset_of_direct_absorption_at_10_per_μm_eV": 5.43, "direct_absorption_at_589_nm_per_μm": 0, "efficiency_of_an_ideal_solar_cell_0.5_μm_thick_by_direct_absorption_percent": 3.1}, "ground_state": {"method": "r²SCAN+U", "program": "dft", "energy_above_hull_meV_per_atom": 176, "magnetic_order": "ferrimagnetic", "kind_of_order_is_decided_in_this_method": false}, "notes_on_the_results": {"notes": ["Every transition is moved up by 1.29 eV, which makes the least direct gap 2.56 eV, as in HSE06. That is also its band gap.", "The transition across r²SCAN+U's least direct gap, at the zone-boundary point k = (0, 0, 1.5), is forbidden or nearly so: its Kane energy 2|p|²/m is under 0.01 eV. No transition at that point up to 3.0 eV higher has a mean Kane energy of 1 eV.", "Direct absorption that is under 1 per μm, but can still matter in a thick piece, begins at the least direct gap of 2.56 eV.", "Some polarisation reaches 1 per μm at 2.89 eV, but from 3.40 to 4.34 eV none does, and only at 5.17 eV do they all. By axis, it is first reached at 5.16 eV across c and 2.89 eV along c. In between, the strongest absorption falls back to 0.20 per μm, at 4.92 eV.", "Up to 10 eV, the mean ε₂, smoothed by 0.1 eV, has peaks of 0.73 at 5.6 eV, 0.96 at 6.7 eV, 0.83 at 7.4 eV and 0.89 at 8.0 eV.", "The mean index rises by 0.0177 from 656 to 486 nm, for an Abbe number of 27.5, which doesn't count, since the crystal absorbs at or near those wavelengths.", "Sunlight (AM1.5G) offers 5.5 mA/cm² above the band gap of 2.56 eV, of which a film 500 nm thick on a mirror, with no reflection at its front, absorbs 1.5. With only the radiative loss of a perfect absorber with that gap, a film's efficiency would be 3.1%. That is as uncertain as the absorption near the edge.", "The shift exceeds the gap that it corrects, so the strength of the absorption near the edge is uncertain. Where that absorption is strong, the index is uncertain too, even at long wavelengths. In a magnet one shift for all transitions is crude, and those within an ion's own shell, which colour many such crystals, are missing. r²SCAN+U misplaces the f levels of Ce, so the transitions from or to them are unreliable.", "A weaker band lies below the main absorption, and the onset at 1 per μm may be either's.", "The remaining notes are on the crystal's structure and ground state.", "The magnetic order is undecided, since the lowest states are too close to rank with confidence.", "The gap depends on the order: in r²SCAN+U and on the same k-points, another state, with opposed spins and no net moment, has a gap that is 0.07 eV wider."]}, "run_times": {"this_property": ["HSE06 single point with band energies (18 atoms, 25 k-points, bands at 5 k-points, spin-polarised): 4.0 min on 16 vCPUs (AMD EPYC).", "r²SCAN+U single point with independent-particle optics, 2 runs (18 atoms, 200 k-points, spin-polarised): 2.4 min (1 k-point for the optics, 52 empty bands) and 22 min (86 empty bands, k·p interpolation between the k-points) on 16 vCPUs (Intel Xeon).", "Together these used 7.4 vCPU-hours."]}}